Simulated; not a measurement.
{"formula": "Ta8Rh", "space_group": "I4/mmm", "property": "phonon-limited electrical resistivity", "method": {"name": "Harmonic phonons and their coupling to the electrons by linear response in PBEsol, with spin–orbit coupling, and then the Boltzmann equation, whose result our own script scales to the converged plasma energy", "program": "dft", "known_error": "In our tests on 16 heavy metals it gave 0.6 to 1.3 times the measured resistivities, and typically 0.85 times."}, "notes": ["Its metals are perfectly ordered here, and a real alloy of them may not be. The resistivity is the ordered model's. Scattering by disorder is left out, and can far outweigh the phonons', so the disordered alloy's may be many times higher.", "The mesh of phonons stands for a supercell 17 Å wide. The electrons' smearing of 0.4 eV, with which the phonons were calculated, can hide a weak charge-density wave. For the sums over the Fermi surface, the phonons and their coupling were interpolated onto a much denser mesh.", "The resistivity that is given without an axis is the inverse of the conductivity's mean over directions, the mean free path is a mean too, and the plasma energy a root mean square.", "The mean free path isn't scaled to the converged plasma energy, and its convergence with the mesh for the Fermi surface wasn't checked. With an eighth of the points on the mesh for the Fermi surface, the resistivity comes out within 1%, and the wire's differs by under 1%. The full mesh's density of states is within 3% of the converged one. The phonons' own mesh wasn't refined.", "In our tests on 19 superconductors, which were without spin–orbit coupling, λ in PBEsol missed the value inferred from experiment by a factor of 1.4 on average.", "It's in PBEsol since we don't run r²SCAN's linear response with spin–orbit coupling."], "caution": "Some of these results are doubtful; see the notes after them.", "values": {"resistivity_300K_microohm_cm": 21, "resistivity_by_axis_300K_microohm_cm": {"a": 32, "c": 13}, "resistivity_rise_300K_percent_per_K": 0.35, "resistivity_77K_microohm_cm": 3.7, "resistivity_of_8nm_wire_along_best_of_three_axes_300K_microohm_cm": 18, "current_weighted_mean_free_path_300K_nm": 5.1, "drude_lifetime_300K_fs": 8.9, "electronic_thermal_conductivity_by_wiedemann_franz_300K_W_per_m_K": 34, "plasma_energy_eV": 5.1, "plasma_energy_by_axis_eV": {"a": 4.2, "c": 6.5}, "root_mean_square_fermi_speed_1e6_m_per_s": 0.47, "states_of_both_spins_at_fermi_level_per_eV_per_atom": 0.78, "electron_phonon_coupling_lambda": 0.46, "transport_electron_phonon_coupling": 0.46, "phonon_energy_below_which_half_of_the_transport_coupling_lies_meV": 15, "phonon_energy_below_which_half_of_the_resistivity_at_77K_lies_meV": 14}, "structure": {"cell": {"a": 9.713, "c": 3.33}, "sites": [["Ta", "8h", 0.335, 0.335, 0], ["Ta", "8i", 0.3322, 0, 0], ["Rh", "2a", 0, 0, 0]], "relaxed_in": "r²SCAN", "starting_structure": "a calculated one from the Alexandria database"}, "ground_state": {"method": "r²SCAN", "program": "dft", "energy_above_hull_meV_per_atom": 2, "magnetic_order": "none"}, "notes_on_the_results": {"notes": ["The values aren't for the structure given, but for the one to which it relaxes again in PBEsol without spin–orbit coupling, where its volume is 2.0% smaller.", "In μΩ cm, the resistivity is 1207 times the transport coupling, λ_tr, over the square of the plasma energy in eV, times 0.97 for how fully 300 K excites the phonons, and times 1.03 for the rest: the current favours the states that scatter least, and the bands change within kT of the Fermi level. The rise with temperature and the value at 77 K are by Ziman's formula, which at 77 K lay 10 to 80% above the full Boltzmann equation in our tests.", "The wire is a square one along c, the best of three directions at right angles, whose walls scatter every electron diffusely. Wires in other directions may differ: in our two tests on cubic metals, they gave up to 7% more in NiAl, and about twice as much in ReO₃."]}, "run_times": {"this_property": ["PBEsol single point, 2 runs (9 atoms): 6 s (81 k-points) and 16 s (648 k-points) on 4 vCPUs (Intel Xeon).", "PBEsol relaxation (9 atoms, 375 k-points, 6 steps): 16 s on 4 vCPUs (Intel Xeon).", "PBEsol+SOC DFPT electron–phonon coupling with its ground state, Boltzmann resistivity and Eliashberg equations (9 atoms, 192 k-points, 24-point q-mesh, 3,000-point fine k- and q-mesh): 39 min on 60 vCPUs (Intel Xeon).", "Together these used 39 vCPU-hours."]}}